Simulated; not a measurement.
{"formula": "Fr6PoO6", "space_group": "R-3", "property": "refractive index and optical absorption", "method": {"name": "r²SCAN+rVV10 by independent particles, moved to HSE06's gap, without excitons, local fields, phonons or spin–orbit coupling", "program": "dft", "known_error": "In our tests on 54 crystals with direct gaps over 1.2 eV, it missed the refractive index measured below the gap by 3% on average, while Abbe numbers were about a quarter too high, and absorption near the edge was often only half the measured."}, "notes": ["If p, d or f levels of Po form a band edge, spin–orbit coupling mixes them, which can brighten a weak or forbidden transition, though not one that parity forbids.", "The onsets share the error of HSE06's gap. In our tests on 150 semiconductors to which it gave 1 to 4 eV, HSE06 missed the measured gap by 0.3 eV on average, and was up to about 1 eV too narrow in ionic ones.", "The remaining notes are on the crystal's structure and ground state.", "Nearly all the compounds of Fr and Po from which the hull is built are copies of like elements' compounds, so a missing competing phase is likelier than usual."], "caution": "The crystal's structure or ground state is in some doubt; see the notes after the results.", "values": {"refractive_index_at_long_wavelengths": 2.0, "electronic_permittivity": 4.0, "refractive_index_at_589_nm": 2.09, "birefringence_at_long_wavelengths": 0.003, "birefringence_at_589_nm": 0.004, "abbe_number": null, "onset_of_direct_absorption_at_1_per_μm_eV": 2.86, "onset_above_band_gap_eV": 0.47, "onset_of_direct_absorption_at_10_per_μm_eV": 3.26, "direct_absorption_at_589_nm_per_μm": 0, "efficiency_of_an_ideal_solar_cell_0.5_μm_thick_by_direct_absorption_percent": 5.7}, "structure": {"cell": {"a": 10.752, "c": 9.966}, "sites": [["Fr", "18f", 0.046, 0.2424, 0.6677], ["Po", "3a", 0, 0, 0], ["O", "18f", 0.0242, 0.1696, 0.1209]], "relaxed_in": "r²SCAN+rVV10", "starting_structure": "a guess, made by putting other elements into another crystal's structure, with its cell estimated from like compounds, by learned potentials and a fit to DFT's volumes"}, "ground_state": {"method": "r²SCAN+rVV10", "program": "dft", "energy_above_hull_meV_per_atom": 0, "magnetic_order": "none"}, "notes_on_the_results": {"notes": ["Every transition is moved up by 0.88 eV, which makes the least direct gap 2.39 eV, as in HSE06. That is also its band gap.", "The transition across r²SCAN+rVV10's least direct gap, at Γ, is forbidden or nearly so: its Kane energy 2|p|²/m is under 0.01 eV. The first transition at that point whose mean Kane energy is 1 eV or more lies 0.47 eV higher.", "Direct absorption that is under 1 per μm, but can still matter in a thick piece, begins at the least direct gap of 2.39 eV.", "The polarisations' onsets lie close together: their spread, from where one reaches 1 per μm to where all do, is 0.02 eV.", "Up to 9 eV, the mean ε₂, smoothed by 0.1 eV, has peaks of 2.4 at 3.6 eV, 1.5 at 4.9 eV, 6.1 at 6.8 eV and 3.3 at 7.8 eV.", "The mean index rises by 0.0988 from 656 to 486 nm, for an Abbe number of 11.0, which doesn't count, since the crystal absorbs at or near those wavelengths.", "Sunlight (AM1.5G) offers 7.6 mA/cm² above the band gap of 2.39 eV, of which a film 500 nm thick on a mirror, with no reflection at its front, absorbs 3.0. With only the radiative loss of a perfect absorber with that gap, a film's efficiency would be 5.7%.", "The remaining notes are on the crystal's structure and ground state.", "Spin–orbit coupling narrows the gap in r²SCAN+rVV10 little, if at all. In our tests on such compounds of Pb, Bi or Po, that gap was typically 20 to 30% narrower than HSE06's, which may itself be too wide."]}, "run_times": {"this_property": ["HSE06 single point with band energies (13 atoms, 54 k-points, bands at 3 k-points): 50 s on 32 vCPUs (Intel Xeon).", "r²SCAN+rVV10 single point with independent-particle optics, 2 runs (13 atoms, 54 k-points): 51 s (1 k-point for the optics, 24 empty bands) and 28 min (61 empty bands, k·p interpolation between the k-points) on 4 vCPUs (Intel Xeon).", "Together these used 2.4 vCPU-hours."]}}